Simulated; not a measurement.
{"material": "amorphous Nb₁O₁.₈₂N₀.₄₅ on monolayer MoSe₂", "family": "amorphous insulators on monolayer channels", "design": {"channel": "MoSe2", "host": "Nb", "guest": null, "share": 0.1, "nitrogen": 0.2}, "what": "one periodic stack of amorphous Nb₁O₁.₈₂N₀.₄₅ and monolayer MoSe₂, with two interfaces", "formula": "Mo12Nb37H8N17O71Se24", "method": "A stack is periodic, with one perfect trigonal prismatic sheet of 12 formula units between the two faces of a film of the insulator. The film was melted and quenched alone by the learned potential PET-MAD, with every mass set to 25 u, and four hydrogens on each face, which extra anions balance (two H₂O in an oxide). Restraints kept it within 21 Å, the anions apart, and each hydrogen on an anion near its face. That potential, with D3's dispersion, laid the sheet on the film and set the stack's height. Then r²SCAN+rVV10 relaxed its atoms for up to about eight steps at Γ, and r²SCAN at one other k-point lined up the sheet and the film's middle by the potentials at their atoms. The insulator's edges are medians over 6 cells of the glass alone, which PET-MAD quenched and r²SCAN relaxed. They are from PBE0 with 1/ε∞ of exact exchange, in one snapshot of PET-MAD's zero-point and 300 K vibrations. The sheet is cut from the 2H crystal, as r²SCAN+rVV10 relaxes that. Its edges are the free sheet's in HSE06, each moved as spin–orbit coupling moves r²SCAN's. The code is our DFT code, but for the crystal, the spin–orbit shifts and the glass's ε∞, which are VASP's.", "check_against_measurements": {"summary": "This method failed its check, against 20 barriers for holes by photoemission on MoS₂ and WS₂ of one or more layers. A change of insulator was 1.31 eV off (root mean square), where 0.5 was allowed and predicting no change gives 1.28. The values were 1.0 eV off, and the worst, one each of TiO₂ and ZnO, 2.5 eV. Three changes of channel on silica were 0.95 eV off, against 0.57. Six conduction edges by internal photoemission were from 0.4 eV too low to 1.4 eV too high. These figures are from before hydrogen was tethered to the anions in the melt. The channel's gap, which the barrier for electrons subtracts, is unchecked, as are the density, the permittivity and the bonds.", "properties": {}}, "caveats": ["The barriers rest on the dipoles of the film's faces, which the potential and the assumed amount of hydrogen set, and the standard errors leave that out. The potential feels no long-range field, and nothing keeps a film unpolarised. So a stack's barriers are for the film's middle, between faces whose own can differ by 2 eV. An insulator that is grown on a sheet may meet it quite differently, and its screening of the sheet's gap isn't included.", "A stack has a gap if r²SCAN gives it over 0.3 eV at its one k-point. The others are averaged in, and the mean is unsound if they are the majority.", "By our own rule, a cell is partly crystallised if its cations' strongest Bragg peak is over half a perfect crystal's. Glassy ones have 0.15 to 0.4 of it, and some lie between.", "The hybrid's gaps of these glasses can miss those of real films by about 2 eV either way. Silica's is 9.9 eV against a measured 8.9 (Afanas'ev and Stesmans, 2000).", "The quick quench leaves defects in some films, such as molecules of water, or silicon with under four anions."], "this_stack": {"electron_barrier_ev": -0.389, "hole_barrier_ev": 2.333, "r2scan_gap_at_one_k_point_ev": 1.083}, "mean_of_all_stacks": {"electron_barrier_ev": -0.264, "hole_barrier_ev": 2.208, "percent_with_a_gap": 93.75}, "partly_crystallised": false, "strongest_bragg_peak_of_the_cations": 0.309, "closest_pair_across_without_hydrogen": {"atoms": "Se–O", "angstrom": 3.01}, "hydrogens_on_no_anion": 0, "oxygens_with_two_or_more_hydrogens": 1, "quench_ps": 14.7, "structure_from_learned_potential": {"lattice_angstrom": [[11.46, 0.0, 0.0], [-5.73, 9.924, 0.0], [0.0, 0.0, 26.848]], "sites_fractional": [["Mo", 0.1798, 0.6691, 0.0569], ["Se", 0.847, 0.3367, 0.9952], ["Se", 0.846, 0.336, 0.1189], ["Mo", 0.3476, 0.0024, 0.0555], ["Se", 0.0132, 0.6684, 0.9951], ["Se", 0.0135, 0.6704, 0.1185], ["Mo", 0.1805, 0.1695, 0.0562], ["Se", 0.845, 0.8354, 0.9957], ["Se", 0.8478, 0.8358, 0.119], ["Mo", 0.3459, 0.5026, 0.0572], ["Se", 0.0116, 0.1691, 0.9959], ["Se", 0.0148, 0.1695, 0.1181], ["Mo", 0.5133, 0.8361, 0.0573], ["Se", 0.1794, 0.5023, 0.9954], ["Se", 0.1794, 0.5029, 0.119], ["Mo", 0.5133, 0.3373, 0.0573], ["Se", 0.1794, 0.0023, 0.9944], ["Se", 0.1821, 0.0021, 0.1163], ["Mo", 0.6801, 0.6696, 0.0576], ["Se", 0.3471, 0.3374, 0.9952], ["Se", 0.3458, 0.3356, 0.1183], ["Mo", 0.8463, 0.0019, 0.0577], ["Se", 0.5132, 0.6693, 0.9958], ["Se", 0.5128, 0.6693, 0.1191], ["Mo", 0.6807, 0.1698, 0.0568], ["Se", 0.347, 0.8344, 0.9948], ["Se", 0.3462, 0.8371, 0.1182], ["Mo", 0.8467, 0.5029, 0.0572], ["Se", 0.5146, 0.1732, 0.9954], ["Se", 0.5126, 0.1686, 0.118], ["Mo", 0.0127, 0.8354, 0.0564], ["Se", 0.68, 0.5034, 0.9958], ["Se", 0.6802, 0.503, 0.1191], ["Mo", 0.013, 0.3365, 0.0572], ["Se", 0.6808, 0.0023, 0.9961], ["Se", 0.6797, 0.0035, 0.1189], ["N", 0.8416, 0.7897, 0.4344], ["O", 0.4109, 0.3183, 0.6149], ["O", 0.2656, 0.893, 0.7353], ["O", 0.6741, 0.8787, 0.2792], ["Nb", 0.6944, 0.504, 0.3135], ["Nb", 0.0914, 0.319, 0.2744], ["O", 0.9898, 0.1568, 0.4976], ["O", 0.8557, 0.3711, 0.4355], ["Nb", 0.5757, 0.1965, 0.7646], ["O", 0.5819, 0.6734, 0.4068], ["Nb", 0.7434, 0.8155, 0.5804], ["O", 0.0008, 0.1984, 0.8073], ["Nb", 0.7953, 0.4943, 0.6971], ["Nb", 0.0274, 0.5471, 0.7747], ["Nb", 0.8896, 0.5512, 0.4061], ["O", 0.0745, 0.0036, 0.2138], ["Nb", 0.2179, 0.9085, 0.8067], ["N", 0.1572, 0.4932, 0.7618], ["Nb", 0.8493, 0.2161, 0.8181], ["O", 0.5648, 0.0221, 0.5275], ["O", 0.2709, 0.0918, 0.5444], ["O", 0.1652, 0.2957, 0.8966], ["Nb", 0.3339, 0.7461, 0.3468], ["N", 0.4534, 0.1552, 0.7003], ["O", 0.2471, 0.358, 0.3235], ["Nb", 0.0146, 0.5852, 0.3054], ["N", 0.1364, 0.2185, 0.586], ["O", 0.2185, 0.0337, 0.6419], ["O", 0.8289, 0.4936, 0.2749], ["O", 0.0187, 0.3436, 0.6175], ["Nb", 0.8915, 0.2833, 0.6664], ["O", 0.3344, 0.1894, 0.8825], ["N", 0.7813, 0.709, 0.5319], ["Nb", 0.4031, 0.045, 0.5228], ["N", 0.2421, 0.3477, 0.6907], ["N", 0.6874, 0.4417, 0.381], ["O", 0.7496, 0.7504, 0.6371], ["Nb", 0.5926, 0.0244, 0.6033], ["O", 0.9082, 0.2991, 0.5286], ["O", 0.8074, 0.5708, 0.4693], ["O", 0.6323, 0.4635, 0.6673], ["Nb", 0.1431, 0.3271, 0.7502], ["O", 0.1368, 0.7923, 0.6552], ["O", 0.0124, 0.184, 0.3295], ["O", 0.0157, 0.9544, 0.4919], ["N", 0.9852, 0.0185, 0.884], ["O", 0.2439, 0.1354, 0.3163], ["O", 0.159, 0.6122, 0.5984], ["N", 0.5219, 0.3859, 0.2889], ["N", 0.5112, 0.8906, 0.3511], ["O", 0.5378, 0.0337, 0.9037], ["O", 0.7517, 0.9244, 0.5004], ["O", 0.1211, 0.7081, 0.8093], ["O", 0.4923, 0.1965, 0.4809], ["Nb", 0.5348, 0.2748, 0.6471], ["Nb", 0.9515, 0.7654, 0.4977], ["Nb", 0.1713, 0.2157, 0.3738], ["N", 0.9225, 0.6787, 0.3471], ["O", 0.0448, 0.7108, 0.4397], ["O", 0.8245, 0.1254, 0.4298], ["O", 0.5425, 0.1733, 0.5912], ["Nb", 0.8292, 0.0297, 0.2973], ["Nb", 0.602, 0.7605, 0.3456], ["O", 0.5721, 0.1616, 0.395], ["Nb", 0.1819, 0.1925, 0.854], ["O", 0.1143, 0.4979, 0.4734], ["O", 0.9171, 0.4087, 0.8196], ["N", 0.3441, 0.7305, 0.5217], ["Nb", 0.3266, 0.9397, 0.6722], ["Nb", 0.5223, 0.2989, 0.4213], ["N", 0.9258, 0.1645, 0.2425], ["O", 0.3462, 0.7704, 0.6654], ["O", 0.0561, 0.6793, 0.5275], ["O", 0.3478, 0.1671, 0.2179], ["O", 0.9596, 0.2166, 0.713], ["O", 0.9442, 0.4422, 0.7068], ["O", 0.3511, 0.2537, 0.4011], ["O", 0.9134, 0.6222, 0.7423], ["O", 0.7897, 0.1303, 0.6134], ["O", 0.6758, 0.3816, 0.7523], ["O", 0.2571, 0.3011, 0.7959], ["O", 0.3693, 0.9196, 0.5916], ["Nb", 0.9668, 0.3134, 0.4618], ["O", 0.4034, 0.6385, 0.3278], ["Nb", 0.4481, 0.1109, 0.8681], ["O", 0.5461, 0.4454, 0.4616], ["O", 0.7253, 0.2993, 0.6649], ["O", 0.2916, 0.9104, 0.4831], ["O", 0.6126, 0.2474, 0.8374], ["Nb", 0.1936, 0.6857, 0.477], ["Nb", 0.8813, 0.984, 0.4515], ["O", 0.0702, 0.4671, 0.2654], ["Nb", 0.2813, 0.3686, 0.625], ["Nb", 0.6491, 0.0559, 0.3891], ["N", 0.5735, 0.8445, 0.5851], ["N", 0.013, 0.5103, 0.3638], ["Nb", 0.9588, 0.1835, 0.5662], ["Nb", 0.351, 0.7127, 0.6022], ["O", 0.6932, 0.674, 0.3161], ["Nb", 0.3383, 0.2697, 0.2717], ["N", 0.7793, 0.9203, 0.3727], ["O", 0.2204, 0.3226, 0.2312], ["O", 0.7922, 0.1361, 0.8754], ["O", 0.125, 0.9971, 0.8094], ["Nb", 0.9143, 0.8471, 0.3603], ["O", 0.5586, 0.9147, 0.4426], ["Nb", 0.5332, 0.8345, 0.5043], ["O", 0.5518, 0.6758, 0.5064], ["O", 0.0265, 0.842, 0.5748], ["O", 0.7469, 0.1228, 0.3291], ["Nb", 0.0444, 0.6868, 0.6031], ["O", 0.7096, 0.1427, 0.7663], ["O", 0.9124, 0.9949, 0.5844], ["O", 0.8839, 0.5619, 0.6308], ["O", 0.1998, 0.7421, 0.3029], ["O", 0.5322, 0.0015, 0.6675], ["N", 0.4077, 0.0644, 0.7985], ["O", 0.109, 0.2904, 0.4199], ["O", 0.0482, 0.0191, 0.3918], ["Nb", 0.1279, 0.0362, 0.5868], ["O", 0.3653, 0.5557, 0.6071], ["Nb", 0.6651, 0.6335, 0.4662], ["O", 0.2793, 0.9283, 0.8725], ["O", 0.9316, 0.9253, 0.2977], ["O", 0.2792, 0.717, 0.4135], ["H", 0.8889, 0.1725, 0.2091], ["H", 0.0328, 0.9587, 0.2451], ["H", 0.2566, 0.0929, 0.2104], ["H", 0.0414, 0.0658, 0.21], ["H", 0.9458, 0.9466, 0.8571], ["H", 0.9967, 0.9742, 0.9151], ["H", 0.9176, 0.0489, 0.8924], ["H", 0.6346, 0.0696, 0.8978]]}, "structure_after_r2scan": {"lattice_angstrom": [[11.46, 0.0, 0.0], [-5.73, 9.924, 0.0], [0.0, 0.0, 26.848]], "sites_fractional": [["Mo", 0.206, 0.6895, 0.0601], ["Se", 0.8732, 0.357, 0.9979], ["Se", 0.872, 0.3555, 0.1222], ["Mo", 0.3738, 0.0226, 0.0588], ["Se", 0.0389, 0.6884, 0.9981], ["Se", 0.0395, 0.6898, 0.1221], ["Mo", 0.2073, 0.19, 0.0594], ["Se", 0.8711, 0.8548, 0.9986], ["Se", 0.8726, 0.8554, 0.1221], ["Mo", 0.3718, 0.5224, 0.06], ["Se", 0.0382, 0.1894, 0.9987], ["Se", 0.0409, 0.1893, 0.1214], ["Mo", 0.539, 0.8558, 0.0599], ["Se", 0.2055, 0.5227, 0.9981], ["Se", 0.2057, 0.523, 0.1222], ["Mo", 0.5391, 0.3572, 0.0605], ["Se", 0.2053, 0.0221, 0.9972], ["Se", 0.208, 0.022, 0.1199], ["Mo", 0.7051, 0.6888, 0.0604], ["Se", 0.3735, 0.3572, 0.9978], ["Se", 0.3722, 0.3561, 0.122], ["Mo", 0.8721, 0.0221, 0.0604], ["Se", 0.5387, 0.6888, 0.9982], ["Se", 0.5383, 0.6891, 0.1221], ["Mo", 0.7064, 0.19, 0.0596], ["Se", 0.3725, 0.8544, 0.9975], ["Se", 0.3729, 0.857, 0.1217], ["Mo", 0.8725, 0.5226, 0.0604], ["Se", 0.54, 0.1932, 0.9983], ["Se", 0.5393, 0.1888, 0.1215], ["Mo", 0.0389, 0.8552, 0.0597], ["Se", 0.7059, 0.5229, 0.9985], ["Se", 0.7058, 0.5228, 0.1226], ["Mo", 0.0392, 0.3567, 0.0602], ["Se", 0.7064, 0.0224, 0.9982], ["Se", 0.7054, 0.0231, 0.1219], ["N", 0.8356, 0.7827, 0.4314], ["O", 0.3949, 0.3089, 0.6125], ["O", 0.2524, 0.8893, 0.7319], ["O", 0.6588, 0.8633, 0.2835], ["Nb", 0.6844, 0.4993, 0.3152], ["Nb", 0.0806, 0.3044, 0.2725], ["O", 0.9667, 0.1416, 0.4989], ["O", 0.8438, 0.3615, 0.4396], ["Nb", 0.5673, 0.1967, 0.7638], ["O", 0.5675, 0.6854, 0.4173], ["Nb", 0.724, 0.7968, 0.5756], ["O", 0.024, 0.2039, 0.8082], ["Nb", 0.7888, 0.492, 0.6936], ["Nb", 0.0252, 0.5477, 0.7706], ["Nb", 0.8808, 0.5323, 0.4063], ["O", 0.089, 0.0066, 0.2216], ["Nb", 0.2138, 0.9053, 0.8061], ["N", 0.1583, 0.5009, 0.758], ["Nb", 0.8616, 0.2155, 0.8055], ["O", 0.5543, 0.0126, 0.5268], ["O", 0.2613, 0.0874, 0.5432], ["O", 0.1842, 0.3153, 0.8972], ["Nb", 0.3198, 0.7378, 0.3458], ["N", 0.446, 0.1582, 0.6981], ["O", 0.229, 0.344, 0.3237], ["Nb", 0.9994, 0.5636, 0.3028], ["N", 0.1229, 0.2095, 0.584], ["O", 0.2013, 0.0227, 0.6402], ["O", 0.8145, 0.4867, 0.2741], ["O", 0.007, 0.3263, 0.6247], ["Nb", 0.8753, 0.2689, 0.6712], ["O", 0.3349, 0.1887, 0.882], ["N", 0.7879, 0.7051, 0.5301], ["Nb", 0.3893, 0.0348, 0.5231], ["N", 0.2247, 0.3252, 0.6898], ["N", 0.6795, 0.4329, 0.3813], ["O", 0.7244, 0.7285, 0.632], ["Nb", 0.5828, 0.0213, 0.6027], ["O", 0.9105, 0.3, 0.532], ["O", 0.799, 0.5657, 0.4665], ["O", 0.6243, 0.4599, 0.6629], ["Nb", 0.1532, 0.3346, 0.7522], ["O", 0.1258, 0.781, 0.6512], ["O", 0.9965, 0.17, 0.328], ["O", 0.0119, 0.9502, 0.4883], ["N", 0.996, 0.0346, 0.8853], ["O", 0.2381, 0.1274, 0.318], ["O", 0.1538, 0.6034, 0.5949], ["N", 0.5086, 0.3904, 0.2922], ["N", 0.4971, 0.8865, 0.3519], ["O", 0.5517, 0.0593, 0.9034], ["O", 0.7414, 0.9077, 0.4927], ["O", 0.1104, 0.7059, 0.8075], ["O", 0.4816, 0.1878, 0.4806], ["Nb", 0.5273, 0.2734, 0.6444], ["Nb", 0.9507, 0.7601, 0.4927], ["Nb", 0.1561, 0.1962, 0.3725], ["N", 0.915, 0.6666, 0.3463], ["O", 0.0352, 0.6958, 0.4364], ["O", 0.8151, 0.1237, 0.4289], ["O", 0.5264, 0.1628, 0.5886], ["Nb", 0.8169, 0.0217, 0.2959], ["Nb", 0.592, 0.7696, 0.3516], ["O", 0.5653, 0.1623, 0.3939], ["Nb", 0.1897, 0.2079, 0.8544], ["O", 0.1106, 0.4851, 0.4705], ["O", 0.9098, 0.4, 0.8127], ["N", 0.3424, 0.7181, 0.5188], ["Nb", 0.311, 0.9312, 0.6694], ["Nb", 0.5106, 0.2949, 0.423], ["N", 0.9141, 0.1485, 0.2407], ["O", 0.3353, 0.7641, 0.6625], ["O", 0.0455, 0.6622, 0.5233], ["O", 0.3603, 0.1641, 0.2222], ["O", 0.9473, 0.2189, 0.7245], ["O", 0.9337, 0.4366, 0.705], ["O", 0.3384, 0.2454, 0.4029], ["O", 0.9155, 0.625, 0.7355], ["O", 0.7787, 0.1173, 0.6163], ["O", 0.6756, 0.385, 0.7472], ["O", 0.275, 0.3218, 0.7967], ["O", 0.3553, 0.91, 0.5885], ["Nb", 0.9581, 0.3026, 0.4637], ["O", 0.3898, 0.6296, 0.3334], ["Nb", 0.4421, 0.107, 0.866], ["O", 0.54, 0.4463, 0.4614], ["O", 0.7178, 0.2946, 0.6603], ["O", 0.2742, 0.8961, 0.4851], ["O", 0.5902, 0.259, 0.8317], ["Nb", 0.188, 0.6733, 0.4768], ["Nb", 0.8833, 0.985, 0.4466], ["O", 0.0557, 0.4497, 0.2623], ["Nb", 0.2672, 0.358, 0.624], ["Nb", 0.643, 0.0575, 0.3882], ["N", 0.5637, 0.8434, 0.5843], ["N", 0.998, 0.4903, 0.3618], ["Nb", 0.9451, 0.1723, 0.5687], ["Nb", 0.3477, 0.706, 0.6002], ["O", 0.6924, 0.6739, 0.3288], ["Nb", 0.3304, 0.2619, 0.2719], ["N", 0.7623, 0.9192, 0.3752], ["O", 0.2152, 0.3126, 0.2309], ["O", 0.7918, 0.1344, 0.8614], ["O", 0.1301, 0.0011, 0.8079], ["Nb", 0.8855, 0.8151, 0.3565], ["O", 0.5484, 0.9216, 0.4427], ["Nb", 0.5319, 0.8326, 0.5017], ["O", 0.5623, 0.677, 0.5193], ["O", 0.0304, 0.8344, 0.5692], ["O", 0.7338, 0.1165, 0.3265], ["Nb", 0.0363, 0.6736, 0.5988], ["O", 0.7058, 0.1506, 0.7594], ["O", 0.898, 0.9805, 0.5817], ["O", 0.8742, 0.5514, 0.6255], ["O", 0.1816, 0.722, 0.301], ["O", 0.5164, 0.9944, 0.6659], ["N", 0.4095, 0.0465, 0.796], ["O", 0.089, 0.2634, 0.4212], ["O", 0.0282, 0.0056, 0.3895], ["Nb", 0.1137, 0.0246, 0.5841], ["O", 0.3554, 0.5468, 0.6088], ["Nb", 0.6616, 0.6353, 0.4677], ["O", 0.2757, 0.928, 0.8723], ["O", 0.9164, 0.9166, 0.298], ["O", 0.2683, 0.7122, 0.4126], ["H", 0.8762, 0.1632, 0.2085], ["H", 0.0321, 0.9657, 0.251], ["H", 0.2729, 0.0842, 0.2144], ["H", 0.0428, 0.0454, 0.2038], ["H", 0.9558, 0.9625, 0.8585], ["H", 0.0071, 0.9907, 0.9166], ["H", 0.9285, 0.0655, 0.8933], ["H", 0.6425, 0.0815, 0.8925]]}, "definitions": "The barrier for holes is the channel's valence edge less the insulator's, and that for electrons is the insulator's conduction edge less the channel's. By our own rule, the glass's valence edge passes over one filled level for every 20 anions, which in oxides usually puts it 0.2 to 0.7 eV under the highest, and with nitrogen can put it further. Its conduction edge passes over up to as many empty levels that are spread over fewer than ten atoms.", "run_times": ["r²SCAN and HSE06 on the channel in our DFT code, 2 runs (3 to 12 atoms): 10 to 58 s each on 16 vCPUs (AMD EPYC).", "melt, quench and vibrations of the glass with PET-MAD, 6 runs (101 atoms): 862 to 1,415 s each on 4 vCPUs (AMD EPYC, Intel Xeon).", "r²SCAN relaxation of the glass in our DFT code, 6 runs (101 atoms): 266 to 658 s each on 16 vCPUs (AMD EPYC).", "levels of the glass in our DFT code, once with HSE06 and twice with dielectric-dependent PBE0, 6 runs (101 atoms): 251 to 495 s each on 16 vCPUs (AMD EPYC, Intel Xeon).", "melt and quench of the film with PET-MAD, 16 runs (133 atoms): 826 to 2,323 s each on 4 vCPUs (AMD EPYC, Intel Xeon).", "relaxation of the sheet on the film with PET-MAD and D3, 16 runs (169 atoms): 277 to 820 s each on 4 vCPUs (AMD EPYC, Intel Xeon).", "r²SCAN+rVV10 relaxation of the stack in our DFT code, 16 runs (169 atoms): 82 to 220 s each on 16 vCPUs (AMD EPYC)."]}